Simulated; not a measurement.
{"material": "amorphous Ta₂Zr₂O₉ on Ge₇Sn", "family": "amorphous insulators on silicon, germanium and other cubic channels", "design": {"channel": "Ge7Sn", "host": "Ta", "guest": "Zr", "share": 0.5, "nitrogen": 0}, "what": "one periodic stack of amorphous Ta₂Zr₂O₉ and Ge₇Sn(001), with two interfaces", "formula": "Sn12Ta20Zr20Ge76O106", "method": "A stack is periodic, with two abrupt interfaces on Ge₇Sn(001), and has no native oxide, interlayer, hydrogen or fixed charge. The insulator has just enough extra anions to take the electrons of the faces' cut bonds. The channel is an unstrained, ordered cell of eight atoms, and not a random alloy. The insulator was melted and quenched between the faces by the learned potential PET-MAD, with every mass set to 25 u, under restraints that keep the channel whole, its back bonds free of anions, the anions apart and the film unpolarised. Then r²SCAN relaxed it for up to about eight steps at one k-point, with the channel's inner planes held, and lined up the two sides by the potentials at their atoms. The insulator's edges are medians over 6 cells of the glass alone, which PET-MAD quenched and r²SCAN relaxed. They are from PBE0 with 1/ε∞ of exact exchange, in one snapshot of PET-MAD's zero-point and 300 K vibrations. The channel's edges are HSE06's at r²SCAN's lattice, with the valence edge raised as spin–orbit coupling raises r²SCAN's. The code is our DFT code, but for the channel's lattice and spin–orbit shift and the glass's ε∞, which are VASP's.", "check_against_measurements": {"summary": "This method failed its check, against internal photoemission from one group on 12 channels and photoemission from seven groups on silicon. Between channels, a change in the insulator's conduction edge over the channel's valence edge was 0.68 eV off (root mean square), where 0.5 was allowed and predicting no change gives 0.70. A change of insulator was 0.69 eV off for electrons, against 0.64, and 0.87 for holes, against 0.92. Without silica, both were about twice as far off as predicting no change. Against internal photoemission, the conduction edges of insulators other than silica lay 0.5 eV too low on silicon, on average, and 0.5 eV too high on germanium. Barriers for holes were 0.7 eV too high on average, and Al₂O₃'s and HfO₂'s on silicon 0.9 to 2.3 eV too high. Nine of the alloy channels weren't compared, SiGe among them. The channel's gap, which the barrier for electrons subtracts, is unchecked, as are the density, the permittivity and the bonds.", "properties": {}}, "caveats": ["The potential feels no long-range field, and it sets where the ions near the interface end up, and so the interface's dipole. Melting eight pairs again in r²SCAN moved their mean barriers by up to 0.7 eV, and the standard errors leave that out.", "A stack has a gap if r²SCAN gives it over 0.3 eV at its one k-point. The others are averaged in, and the mean is unsound if they are the majority.", "By our own rule, a cell is partly crystallised if its cations' strongest Bragg peak is over half a perfect crystal's. Glassy ones have 0.15 to 0.4 of it, and some lie between.", "The hybrid's gaps of these glasses can miss those of real films by about 2 eV either way. Silica's is 9.9 eV against a measured 8.9 (Afanas'ev and Stesmans, 2000)."], "caution": "Some of these results are doubtful; see the notes after them.", "this_stack": {"electron_barrier_ev": 1.995, "hole_barrier_ev": 3.537, "r2scan_gap_at_one_k_point_ev": 0.749}, "mean_of_all_stacks": {"electron_barrier_ev": 2.338, "hole_barrier_ev": 3.195, "percent_with_a_gap": 90.0}, "partly_crystallised": false, "strongest_bragg_peak_of_the_cations": 0.36, "mean_atom_of_the_channel_faces": {"bonds_to_insulator_anions": 2.125, "bonds_to_insulator_cations": 0.062, "bonds_along_the_face": 0.0, "share_with_under_four_bonds": 0.062}, "largest_force_left_ev_angstrom": 0.12, "quench_ps": 14.1, "structure_from_learned_potential": {"lattice_angstrom": [[11.592, 0.0, 0.0], [0.0, 11.592, 0.0], [0.0, 0.0, 33.41]], "sites_fractional": [["Ge", 0.0144, 0.0435, 0.4369], ["Ge", 0.2234, 0.2536, 0.4546], ["Ge", 0.0746, 0.5403, 0.4287], ["Ge", 0.2018, 0.8065, 0.4439], ["Ge", 0.4454, 0.9477, 0.437], ["Ge", 0.7573, 0.3034, 0.4315], ["Ge", 0.5274, 0.5243, 0.4347], ["Ge", 0.7156, 0.7414, 0.4429], ["Ge", 0.145, 0.3652, 0.3913], ["Sn", 0.3588, 0.1399, 0.4], ["Ge", 0.1068, 0.9045, 0.3882], ["Sn", 0.3619, 0.6344, 0.3977], ["Ge", 0.6229, 0.3956, 0.3855], ["Sn", 0.8654, 0.1429, 0.392], ["Ge", 0.6135, 0.8728, 0.3951], ["Sn", 0.8819, 0.637, 0.3994], ["Ge", 0.0056, 0.2595, 0.347], ["Ge", 0.2526, 0.006, 0.3475], ["Ge", 0.0006, 0.7585, 0.3482], ["Ge", 0.2509, 0.497, 0.3469], ["Ge", 0.5013, 0.2523, 0.3495], ["Ge", 0.7411, 0.9955, 0.3502], ["Ge", 0.5, 0.7523, 0.3482], ["Ge", 0.7589, 0.5102, 0.3471], ["Ge", 0.125, 0.125, 0.305], ["Ge", 0.375, 0.375, 0.305], ["Ge", 0.125, 0.625, 0.305], ["Ge", 0.375, 0.875, 0.305], ["Ge", 0.625, 0.125, 0.305], ["Ge", 0.875, 0.375, 0.305], ["Ge", 0.625, 0.625, 0.305], ["Ge", 0.875, 0.875, 0.305], ["Ge", 0.0041, 0.9959, 0.2631], ["Ge", 0.2459, 0.2541, 0.2631], ["Ge", 0.0041, 0.4959, 0.2631], ["Ge", 0.2459, 0.7541, 0.2631], ["Ge", 0.5041, 0.9959, 0.2631], ["Ge", 0.7459, 0.2541, 0.2631], ["Ge", 0.5041, 0.4959, 0.2631], ["Ge", 0.7459, 0.7541, 0.2631], ["Ge", 0.125, 0.375, 0.2183], ["Sn", 0.375, 0.125, 0.2183], ["Ge", 0.125, 0.875, 0.2183], ["Sn", 0.375, 0.625, 0.2183], ["Ge", 0.625, 0.375, 0.2183], ["Sn", 0.875, 0.125, 0.2183], ["Ge", 0.625, 0.875, 0.2183], ["Sn", 0.875, 0.625, 0.2183], ["Ge", 0.0041, 0.2541, 0.1735], ["Ge", 0.2459, 0.9959, 0.1735], ["Ge", 0.0041, 0.7541, 0.1735], ["Ge", 0.2459, 0.4959, 0.1735], ["Ge", 0.5041, 0.2541, 0.1735], ["Ge", 0.7459, 0.9959, 0.1735], ["Ge", 0.5041, 0.7541, 0.1735], ["Ge", 0.7459, 0.4959, 0.1735], ["Ge", 0.125, 0.125, 0.1315], ["Ge", 0.375, 0.375, 0.1315], ["Ge", 0.125, 0.625, 0.1315], ["Ge", 0.375, 0.875, 0.1315], ["Ge", 0.625, 0.125, 0.1315], ["Ge", 0.875, 0.375, 0.1315], ["Ge", 0.625, 0.625, 0.1315], ["Ge", 0.875, 0.875, 0.1315], ["Ge", 0.0085, 0.9932, 0.0868], ["Ge", 0.2528, 0.2439, 0.0908], ["Ge", 0.0044, 0.4974, 0.0899], ["Ge", 0.2449, 0.7563, 0.0909], ["Ge", 0.4986, 0.003, 0.0911], ["Ge", 0.7545, 0.2479, 0.0877], ["Ge", 0.5099, 0.4922, 0.0867], ["Ge", 0.7516, 0.7486, 0.0894], ["Ge", 0.128, 0.3651, 0.0503], ["Sn", 0.4067, 0.1531, 0.0414], ["Ge", 0.1331, 0.87, 0.0419], ["Sn", 0.3787, 0.6329, 0.047], ["Ge", 0.6413, 0.3711, 0.0409], ["Sn", 0.8874, 0.1258, 0.0392], ["Ge", 0.625, 0.8774, 0.0518], ["Sn", 0.9001, 0.6432, 0.0424], ["Ge", 0.0076, 0.2791, 0.9954], ["Ge", 0.2758, 0.9967, 0.006], ["Ge", 0.068, 0.7086, 0.9851], ["Ge", 0.2452, 0.4928, 0.01], ["Ge", 0.5971, 0.2371, 0.9823], ["Ge", 0.7199, 0.0095, 0.0057], ["Ge", 0.4818, 0.7939, 0.0065], ["Ge", 0.7983, 0.4777, 0.0023], ["O", 0.7225, 0.8354, 0.8096], ["O", 0.7473, 0.607, 0.6583], ["O", 0.5629, 0.897, 0.6472], ["O", 0.7969, 0.6637, 0.8772], ["O", 0.1925, 0.3751, 0.5594], ["O", 0.7242, 0.2108, 0.9553], ["O", 0.0014, 0.9895, 0.7197], ["O", 0.0114, 0.4914, 0.9], ["O", 0.1259, 0.6945, 0.8601], ["O", 0.7622, 0.138, 0.5784], ["O", 0.5013, 0.4806, 0.776], ["Zr", 0.5744, 0.5312, 0.6684], ["Zr", 0.6519, 0.2861, 0.5921], ["O", 0.8061, 0.8169, 0.706], ["O", 0.8516, 0.4458, 0.7641], ["Zr", 0.4514, 0.7865, 0.6699], ["O", 0.6439, 0.4378, 0.6225], ["Zr", 0.4718, 0.1549, 0.8872], ["O", 0.9698, 0.9292, 0.8064], ["O", 0.4904, 0.4372, 0.4771], ["O", 0.1356, 0.5562, 0.9785], ["O", 0.3522, 0.4219, 0.9787], ["O", 0.0545, 0.5005, 0.4806], ["Zr", 0.4815, 0.8724, 0.9201], ["O", 0.1002, 0.7751, 0.7618], ["Zr", 0.9649, 0.3137, 0.8919], ["O", 0.1408, 0.0304, 0.8864], ["Ta", 0.4272, 0.0387, 0.739], ["Zr", 0.0937, 0.4788, 0.597], ["O", 0.1238, 0.2505, 0.874], ["O", 0.9052, 0.2992, 0.5236], ["O", 0.6192, 0.6278, 0.4569], ["Ta", 0.8217, 0.9708, 0.8165], ["Ta", 0.9112, 0.4734, 0.5043], ["O", 0.7543, 0.5487, 0.9567], ["O", 0.824, 0.3331, 0.6021], ["O", 0.7315, 0.6433, 0.7705], ["O", 0.3593, 0.7638, 0.7257], ["O", 0.0699, 0.5589, 0.798], ["O", 0.9524, 0.307, 0.8316], ["O", 0.5386, 0.452, 0.907], ["Ta", 0.8016, 0.7654, 0.5393], ["O", 0.2147, 0.8696, 0.8171], ["O", 0.4805, 0.3047, 0.8484], ["O", 0.8053, 0.4142, 0.8906], ["O", 0.7598, 0.9712, 0.7567], ["O", 0.7809, 0.0228, 0.6588], ["O", 0.6462, 0.5285, 0.8328], ["O", 0.3838, 0.9005, 0.9813], ["O", 0.0338, 0.1068, 0.5545], ["O", 0.738, 0.8773, 0.5746], ["Zr", 0.436, 0.325, 0.7918], ["O", 0.4013, 0.5368, 0.7088], ["Zr", 0.6477, 0.3783, 0.865], ["Ta", 0.6832, 0.4887, 0.771], ["O", 0.5644, 0.1842, 0.6333], ["O", 0.2903, 0.5165, 0.906], ["O", 0.1477, 0.9032, 0.5822], ["Ta", 0.5611, 0.3119, 0.5031], ["O", 0.6742, 0.2422, 0.4713], ["O", 0.3567, 0.8095, 0.4343], ["Ta", 0.0198, 0.4843, 0.7527], ["O", 0.1272, 0.1276, 0.4589], ["O", 0.1668, 0.4726, 0.7256], ["Zr", 0.0671, 0.9374, 0.5274], ["Zr", 0.6534, 0.7027, 0.8405], ["O", 0.8483, 0.6186, 0.5031], ["O", 0.8343, 0.4143, 0.457], ["O", 0.5856, 0.0927, 0.0025], ["Zr", 0.1443, 0.6141, 0.9117], ["Ta", 0.1955, 0.1518, 0.9199], ["O", 0.7313, 0.8111, 0.49], ["O", 0.5354, 0.9214, 0.7389], ["O", 0.4548, 0.9613, 0.4903], ["O", 0.0281, 0.3158, 0.7611], ["O", 0.2054, 0.4494, 0.6437], ["Ta", 0.1654, 0.7014, 0.8055], ["Zr", 0.675, 0.8033, 0.7481], ["O", 0.947, 0.4907, 0.5609], ["Zr", 0.1829, 0.2154, 0.5736], ["O", 0.9627, 0.5982, 0.7191], ["O", 0.5449, 0.7615, 0.9604], ["Ta", 0.9092, 0.2174, 0.57], ["O", 0.3039, 0.198, 0.6174], ["O", 0.34, 0.055, 0.9141], ["Zr", 0.1225, 0.2569, 0.8122], ["Ta", 0.4308, 0.6508, 0.7543], ["O", 0.1785, 0.8476, 0.4933], ["Ta", 0.8597, 0.5672, 0.9142], ["O", 0.3141, 0.2756, 0.7021], ["O", 0.5694, 0.021, 0.9098], ["O", 0.8401, 0.1722, 0.7279], ["O", 0.691, 0.3362, 0.8008], ["Zr", 0.6595, 0.9888, 0.611], ["O", 0.9538, 0.8159, 0.5435], ["Ta", 0.8442, 0.0185, 0.7101], ["O", 0.1998, 0.6474, 0.4338], ["O", 0.3167, 0.2676, 0.905], ["Zr", 0.8084, 0.5132, 0.6079], ["O", 0.2826, 0.0958, 0.5409], ["O", 0.6672, 0.3804, 0.5396], ["O", 0.9671, 0.6673, 0.9422], ["O", 0.8884, 0.1649, 0.9045], ["Ta", 0.2874, 0.431, 0.69], ["O", 0.0183, 0.7842, 0.6491], ["O", 0.4914, 0.252, 0.9439], ["O", 0.7593, 0.9784, 0.9555], ["O", 0.4844, 0.6494, 0.6394], ["O", 0.2785, 0.9921, 0.7485], ["O", 0.3859, 0.0617, 0.8402], ["O", 0.9067, 0.387, 0.9774], ["O", 0.4213, 0.0793, 0.6856], ["O", 0.959, 0.5465, 0.636], ["Zr", 0.8519, 0.2681, 0.7795], ["Ta", 0.4163, 0.2218, 0.6548], ["Zr", 0.1106, 0.9525, 0.766], ["O", 0.0363, 0.2784, 0.6025], ["O", 0.5662, 0.6908, 0.7126], ["O", 0.4753, 0.174, 0.7649], ["O", 0.0775, 0.2611, 0.9467], ["O", 0.9662, 0.9719, 0.4797], ["O", 0.4547, 0.1908, 0.4857], ["O", 0.3048, 0.6315, 0.7929], ["O", 0.8144, 0.1293, 0.8111], ["O", 0.2714, 0.3335, 0.7976], ["Ta", 0.4388, 0.0808, 0.5293], ["O", 0.5316, 0.7243, 0.7907], ["Ta", 0.7464, 0.0902, 0.9125], ["O", 0.7879, 0.9761, 0.8718], ["O", 0.2873, 0.8059, 0.6465], ["Ta", 0.1527, 0.7834, 0.6178], ["O", 0.1886, 0.0807, 0.9716], ["O", 0.5613, 0.7774, 0.88], ["Zr", 0.893, 0.6883, 0.6762], ["O", 0.6514, 0.2003, 0.8793], ["O", 0.3361, 0.8411, 0.8873], ["O", 0.5111, 0.2341, 0.5538], ["O", 0.1683, 0.7533, 0.9473], ["Ta", 0.3933, 0.404, 0.9249], ["O", 0.1546, 0.642, 0.5911], ["O", 0.526, 0.0149, 0.5706], ["O", 0.4426, 0.3851, 0.6558], ["O", 0.1326, 0.0974, 0.8003], ["O", 0.7617, 0.6448, 0.5737], ["Ta", 0.2716, 0.962, 0.8601], ["O", 0.6484, 0.4532, 0.7184]]}, "structure_after_r2scan": {"lattice_angstrom": [[11.592, 0.0, 0.0], [0.0, 11.592, 0.0], [0.0, 0.0, 33.41]], "sites_fractional": [["Ge", 0.0111, 0.0303, 0.4342], ["Ge", 0.2144, 0.2423, 0.454], ["Ge", 0.0712, 0.5357, 0.4278], ["Ge", 0.1986, 0.7992, 0.4412], ["Ge", 0.4427, 0.9392, 0.4342], ["Ge", 0.7548, 0.2984, 0.4285], ["Ge", 0.5236, 0.517, 0.4327], ["Ge", 0.7111, 0.733, 0.4403], ["Ge", 0.1411, 0.3625, 0.3917], ["Sn", 0.3586, 0.1356, 0.4014], ["Ge", 0.1079, 0.8991, 0.3856], ["Sn", 0.3637, 0.6283, 0.3949], ["Ge", 0.6198, 0.3908, 0.3836], ["Sn", 0.8657, 0.1384, 0.3908], ["Ge", 0.6119, 0.8678, 0.3938], ["Sn", 0.8817, 0.6351, 0.3993], ["Ge", 0.0053, 0.2589, 0.3463], ["Ge", 0.2541, 0.0067, 0.347], ["Ge", 0.9989, 0.7554, 0.3469], ["Ge", 0.246, 0.4925, 0.3463], ["Ge", 0.4972, 0.2463, 0.3488], ["Ge", 0.7397, 0.993, 0.3492], ["Ge", 0.4997, 0.7494, 0.3468], ["Ge", 0.7579, 0.5085, 0.3467], ["Ge", 0.125, 0.125, 0.305], ["Ge", 0.375, 0.375, 0.305], ["Ge", 0.125, 0.625, 0.305], ["Ge", 0.375, 0.875, 0.305], ["Ge", 0.625, 0.125, 0.305], ["Ge", 0.875, 0.375, 0.305], ["Ge", 0.625, 0.625, 0.305], ["Ge", 0.875, 0.875, 0.305], ["Ge", 0.0041, 0.9959, 0.2631], ["Ge", 0.2459, 0.2541, 0.2631], ["Ge", 0.0041, 0.4959, 0.2631], ["Ge", 0.2459, 0.7541, 0.2631], ["Ge", 0.5041, 0.9959, 0.2631], ["Ge", 0.7459, 0.2541, 0.2631], ["Ge", 0.5041, 0.4959, 0.2631], ["Ge", 0.7459, 0.7541, 0.2631], ["Ge", 0.125, 0.375, 0.2183], ["Sn", 0.375, 0.125, 0.2183], ["Ge", 0.125, 0.875, 0.2183], ["Sn", 0.375, 0.625, 0.2183], ["Ge", 0.625, 0.375, 0.2183], ["Sn", 0.875, 0.125, 0.2183], ["Ge", 0.625, 0.875, 0.2183], ["Sn", 0.875, 0.625, 0.2183], ["Ge", 0.0041, 0.2541, 0.1735], ["Ge", 0.2459, 0.9959, 0.1735], ["Ge", 0.0041, 0.7541, 0.1735], ["Ge", 0.2459, 0.4959, 0.1735], ["Ge", 0.5041, 0.2541, 0.1735], ["Ge", 0.7459, 0.9959, 0.1735], ["Ge", 0.5041, 0.7541, 0.1735], ["Ge", 0.7459, 0.4959, 0.1735], ["Ge", 0.125, 0.125, 0.1315], ["Ge", 0.375, 0.375, 0.1315], ["Ge", 0.125, 0.625, 0.1315], ["Ge", 0.375, 0.875, 0.1315], ["Ge", 0.625, 0.125, 0.1315], ["Ge", 0.875, 0.375, 0.1315], ["Ge", 0.625, 0.625, 0.1315], ["Ge", 0.875, 0.875, 0.1315], ["Ge", 0.0093, 0.9888, 0.0866], ["Ge", 0.251, 0.2435, 0.0906], ["Ge", 0.0026, 0.4984, 0.0897], ["Ge", 0.2459, 0.7538, 0.0912], ["Ge", 0.4963, 0.0059, 0.0907], ["Ge", 0.7535, 0.2462, 0.0877], ["Ge", 0.5109, 0.4887, 0.0868], ["Ge", 0.7509, 0.7479, 0.0897], ["Ge", 0.1223, 0.3625, 0.0502], ["Sn", 0.3993, 0.1539, 0.0404], ["Ge", 0.1332, 0.8633, 0.0414], ["Sn", 0.3772, 0.6277, 0.0469], ["Ge", 0.6336, 0.36, 0.0398], ["Sn", 0.8825, 0.1186, 0.0392], ["Ge", 0.6202, 0.8734, 0.0526], ["Sn", 0.8897, 0.6341, 0.0405], ["Ge", 0.9983, 0.2746, 0.9965], ["Ge", 0.2727, 0.992, 0.0082], ["Ge", 0.0546, 0.7075, 0.9872], ["Ge", 0.2387, 0.4912, 0.0112], ["Ge", 0.5803, 0.2218, 0.9838], ["Ge", 0.7173, 0.9992, 0.0059], ["Ge", 0.4784, 0.7896, 0.0071], ["Ge", 0.7868, 0.4673, 0.0033], ["O", 0.7094, 0.8173, 0.8092], ["O", 0.7377, 0.5887, 0.6559], ["O", 0.5517, 0.8766, 0.6439], ["O", 0.7773, 0.6486, 0.8777], ["O", 0.1879, 0.3609, 0.5577], ["O", 0.7074, 0.2005, 0.9548], ["O", 0.9919, 0.9715, 0.7195], ["O", 0.9956, 0.478, 0.9004], ["O", 0.1108, 0.6732, 0.8595], ["O", 0.7571, 0.123, 0.5764], ["O", 0.4886, 0.4646, 0.7744], ["Zr", 0.5677, 0.5115, 0.6667], ["Zr", 0.6454, 0.2674, 0.5902], ["O", 0.7946, 0.796, 0.7043], ["O", 0.839, 0.4255, 0.763], ["Zr", 0.44, 0.7654, 0.6666], ["O", 0.6371, 0.419, 0.6209], ["Zr", 0.4593, 0.1438, 0.8876], ["O", 0.9549, 0.9217, 0.8072], ["O", 0.4903, 0.4256, 0.4749], ["O", 0.1297, 0.5571, 0.9805], ["O", 0.3428, 0.4171, 0.979], ["O", 0.054, 0.4913, 0.4798], ["Zr", 0.4675, 0.8631, 0.9206], ["O", 0.0807, 0.7604, 0.7632], ["Zr", 0.952, 0.2997, 0.8925], ["O", 0.1284, 0.0163, 0.8881], ["Ta", 0.4138, 0.0202, 0.7389], ["Zr", 0.0868, 0.4627, 0.5945], ["O", 0.1104, 0.2359, 0.8743], ["O", 0.9002, 0.2871, 0.521], ["O", 0.6206, 0.6157, 0.4546], ["Ta", 0.8044, 0.9549, 0.8169], ["Ta", 0.9092, 0.4628, 0.5016], ["O", 0.7393, 0.5347, 0.9573], ["O", 0.8178, 0.317, 0.5999], ["O", 0.7222, 0.6255, 0.7689], ["O", 0.3489, 0.7471, 0.7225], ["O", 0.0607, 0.5396, 0.7952], ["O", 0.9369, 0.2837, 0.8318], ["O", 0.5226, 0.4423, 0.9053], ["Ta", 0.7956, 0.7528, 0.537], ["O", 0.2015, 0.8513, 0.8178], ["O", 0.4658, 0.2901, 0.8477], ["O", 0.7914, 0.3999, 0.8906], ["O", 0.7495, 0.9496, 0.7553], ["O", 0.7706, 0.005, 0.6583], ["O", 0.632, 0.5134, 0.8312], ["O", 0.3772, 0.8932, 0.9821], ["O", 0.0294, 0.0941, 0.5511], ["O", 0.7317, 0.8633, 0.573], ["Zr", 0.4228, 0.3095, 0.7913], ["O", 0.3862, 0.5189, 0.7076], ["Zr", 0.6341, 0.3653, 0.8654], ["Ta", 0.6715, 0.4722, 0.7705], ["O", 0.5567, 0.1629, 0.631], ["O", 0.2716, 0.5047, 0.9072], ["O", 0.1385, 0.8877, 0.5794], ["Ta", 0.561, 0.3006, 0.5004], ["O", 0.6788, 0.2363, 0.4697], ["O", 0.3525, 0.8038, 0.4305], ["Ta", 0.0075, 0.4625, 0.7511], ["O", 0.1229, 0.1121, 0.457], ["O", 0.1517, 0.4457, 0.7227], ["Zr", 0.0612, 0.9254, 0.524], ["Zr", 0.6361, 0.6881, 0.8409], ["O", 0.8457, 0.6073, 0.5011], ["O", 0.8371, 0.4064, 0.4534], ["O", 0.5811, 0.0732, 0.0002], ["Zr", 0.1248, 0.6044, 0.9138], ["Ta", 0.1833, 0.1386, 0.9213], ["O", 0.726, 0.8002, 0.488], ["O", 0.5242, 0.9055, 0.7403], ["O", 0.4508, 0.9457, 0.4879], ["O", 0.0147, 0.2943, 0.7619], ["O", 0.1996, 0.4329, 0.6411], ["Ta", 0.1517, 0.6846, 0.8055], ["Zr", 0.6639, 0.7849, 0.7471], ["O", 0.9403, 0.4761, 0.5589], ["Zr", 0.1785, 0.2004, 0.5706], ["O", 0.9521, 0.5778, 0.7176], ["O", 0.5389, 0.7574, 0.9602], ["Ta", 0.9036, 0.2039, 0.5671], ["O", 0.2967, 0.1801, 0.6157], ["O", 0.328, 0.0447, 0.9141], ["Zr", 0.1105, 0.2395, 0.813], ["Ta", 0.4186, 0.6342, 0.752], ["O", 0.1765, 0.8401, 0.4907], ["Ta", 0.844, 0.5543, 0.9151], ["O", 0.3018, 0.254, 0.6994], ["O", 0.5576, 0.0107, 0.9108], ["O", 0.8291, 0.1524, 0.7278], ["O", 0.6779, 0.3211, 0.8004], ["Zr", 0.6504, 0.9723, 0.6094], ["O", 0.9472, 0.8038, 0.5407], ["Ta", 0.8345, 0.9994, 0.7095], ["O", 0.1924, 0.6422, 0.4327], ["O", 0.3014, 0.2578, 0.9063], ["Zr", 0.7995, 0.497, 0.6049], ["O", 0.2804, 0.0857, 0.5374], ["O", 0.6624, 0.3677, 0.5391], ["O", 0.9515, 0.6516, 0.943], ["O", 0.8748, 0.1518, 0.9044], ["Ta", 0.2765, 0.4104, 0.6881], ["O", 0.0088, 0.7658, 0.6469], ["O", 0.4793, 0.2422, 0.9434], ["O", 0.7565, 0.9681, 0.9555], ["O", 0.4732, 0.6259, 0.6376], ["O", 0.2644, 0.9728, 0.7474], ["O", 0.3755, 0.044, 0.8409], ["O", 0.8966, 0.3798, 0.9778], ["O", 0.4149, 0.059, 0.685], ["O", 0.949, 0.5287, 0.6339], ["Zr", 0.8379, 0.2484, 0.7799], ["Ta", 0.4085, 0.2005, 0.6535], ["Zr", 0.0976, 0.9362, 0.767], ["O", 0.0311, 0.2636, 0.5997], ["O", 0.5549, 0.674, 0.7105], ["O", 0.458, 0.1573, 0.7643], ["O", 0.0624, 0.2488, 0.9471], ["O", 0.96, 0.9554, 0.4763], ["O", 0.4621, 0.1738, 0.4823], ["O", 0.2922, 0.6195, 0.7905], ["O", 0.7838, 0.1111, 0.8089], ["O", 0.2582, 0.3177, 0.7974], ["Ta", 0.4367, 0.0667, 0.5262], ["O", 0.5203, 0.706, 0.7887], ["Ta", 0.7329, 0.0792, 0.9135], ["O", 0.7715, 0.9635, 0.8718], ["O", 0.2766, 0.7867, 0.6433], ["Ta", 0.1416, 0.7673, 0.6148], ["O", 0.1808, 0.0723, 0.9731], ["O", 0.5415, 0.7671, 0.8785], ["Zr", 0.8842, 0.6691, 0.6745], ["O", 0.6374, 0.1885, 0.8788], ["O", 0.3189, 0.8296, 0.889], ["O", 0.5081, 0.2204, 0.5507], ["O", 0.1436, 0.7504, 0.9457], ["Ta", 0.3781, 0.3948, 0.9252], ["O", 0.1445, 0.6261, 0.5883], ["O", 0.5234, 0.001, 0.5677], ["O", 0.4375, 0.3631, 0.6556], ["O", 0.1274, 0.0787, 0.8026], ["O", 0.7561, 0.6313, 0.5715], ["Ta", 0.2569, 0.9487, 0.8604], ["O", 0.6364, 0.437, 0.7176]]}, "definitions": "The barrier for holes is the channel's valence edge less the insulator's, and that for electrons is the insulator's conduction edge less the channel's. By our own rule, the glass's valence edge passes over one filled level for every 20 anions, which in oxides usually puts it 0.2 to 0.7 eV under the highest, and with nitrogen can put it further. Its conduction edge passes over up to as many empty levels that are spread over fewer than ten atoms.", "notes_on_the_results": {"caveats": ["The channel has next to no gap in this calculation, and any that the real one has would lower the barrier for electrons."]}, "run_times": ["r²SCAN and HSE06 on the channel's crystal in our DFT code (8 atoms): 55 s on 16 vCPUs (Intel Xeon).", "melt, quench and vibrations of the glass with PET-MAD, 6 runs (104 atoms): 978 to 2,252 s each on 4 vCPUs (AMD EPYC, Intel Xeon).", "r²SCAN relaxation of the glass in our DFT code, 6 runs (104 atoms): 138 to 628 s each on 16 vCPUs (AMD EPYC, Intel Xeon).", "levels of the glass in our DFT code, once with HSE06 and twice with dielectric-dependent PBE0, 6 runs (104 atoms): 210 to 450 s each on 16 vCPUs (AMD EPYC).", "melt and quench of the insulator on the channel with PET-MAD, 10 runs (234 atoms): 643 to 1,625 s each on 16 vCPUs (AMD EPYC, Intel Xeon).", "r²SCAN relaxation of the stack in our DFT code, 10 runs (234 atoms): 294 to 571 s each on 16 vCPUs (AMD EPYC, Intel Xeon)."]}